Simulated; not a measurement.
{"formula": "NaZn13", "space_group": "Fm-3c", "property": "electric field gradients and quadrupole couplings", "method": {"name": "r²SCAN", "program": "dft", "known_error": "In our tests on 74 crystals, 83 quadrupole couplings of various elements lay typically 10% from the measured ones, and within 25% four times in five, though small ones can be far off."}, "notes": ["The gradients are for atoms at rest. Vzz is the tensor's principal value of largest size. A coupling is the size of eQVzz/h, for the isotope's tabulated quadrupole moment Q (Stone, IAEA, INDC(NDS)-0833, 2021). A site's number counts its element's sites in the structure's order."], "caution": "The crystal's structure or ground state is in some doubt; see the notes after the results.", "values": {"sites": {"Na": {"Vzz_1e21_V_per_m2": 0.0}, "Zn1": {"Vzz_1e21_V_per_m2": 0.0}, "Zn2": {"Vzz_1e21_V_per_m2": -3.17, "asymmetry": 0.22, "Vzz_axis": "at 36° to its shortest bond (to Zn)", "isotope": "67Zn", "quadrupole_coupling_size_MHz": 9.36, "highest_NQR_line_MHz": 2.78}}}, "structure": {"cell": {"a": 12.066}, "sites": [["Na", "8a", 0.25, 0.25, 0.25], ["Zn", "8b", 0, 0, 0], ["Zn", "96i", 0, 0.1191, 0.1805]], "relaxed_in": "r²SCAN", "starting_structure": "a measured one from the Crystallography Open Database"}, "ground_state": {"method": "r²SCAN", "program": "dft", "energy_above_hull_meV_per_atom": 0, "magnetic_order": "none"}, "notes_on_the_results": {"notes": ["The remaining notes are on the crystal's structure and ground state.", "Its volume ends 5% smaller than in the measured structure from which it began, which is beyond the usual error."]}, "run_times": {"this_property": ["r²SCAN single point with electric field gradients (28 atoms, 6×6×6 k-mesh): 14 s on 16 vCPUs (AMD EPYC).", "r²SCAN single point with electric field gradients (28 atoms, 5×5×5 k-mesh): 23 s on 4 vCPUs (AMD EPYC).", "Together these used 5.3 vCPU-minutes."]}}